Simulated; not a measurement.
{"formula": "NaNbB4", "space_group": "P6/mmm", "property": "electric field gradients and quadrupole couplings", "method": {"name": "r²SCAN", "program": "dft", "known_error": "In our tests on 74 crystals, 83 quadrupole couplings of various elements lay typically 10% from the measured ones, and within 25% four times in five, though small ones can be far off."}, "notes": ["The gradients are for atoms at rest. Vzz is the tensor's principal value of largest size. A coupling is the size of eQVzz/h, for the isotope's tabulated quadrupole moment Q (Stone, IAEA, INDC(NDS)-0833, 2021)."], "caution": "Some of these results are doubtful; see the notes after them.", "values": {"sites": {"Na": {"Vzz_1e21_V_per_m2": -1.15, "asymmetry": 0.0, "isotope": "23Na", "quadrupole_coupling_size_MHz": 2.89, "highest_NQR_line_MHz": 1.45}, "Nb": {"Vzz_1e21_V_per_m2": 4.68, "asymmetry": 0.0, "isotope": "93Nb", "quadrupole_coupling_size_MHz": 36.2, "highest_NQR_line_MHz": 6.04}, "B": {"Vzz_1e21_V_per_m2": 0.95, "asymmetry": 0.0, "Vzz_axis": "along c", "isotope": "11B", "quadrupole_coupling_size_MHz": 0.933, "highest_NQR_line_MHz": 0.467}}}, "structure": {"cell": {"a": 3.051, "c": 7.674}, "sites": [["Na", "1a", 0, 0, 0], ["Nb", "1b", 0, 0, 0.5], ["B", "4h", "1/3", "2/3", 0.2826]], "relaxed_in": "r²SCAN", "starting_structure": "a calculated one from the Open Quantum Materials Database"}, "ground_state": {"method": "r²SCAN", "program": "dft", "energy_above_hull_meV_per_atom": 21, "magnetic_order": "none"}, "notes_on_the_results": {"notes": ["By Löwdin's projections, B's p orbital along the axis of Vzz holds 0.87 electrons, and the two across it 0.87 each on average. These counts move charge from anions to cations, so they compare only between sites with like neighbours, and to about 0.03 electron. In our tests an imbalance of under 0.2 electron followed the gradient poorly.", "At Na and Nb, a coarser mesh of k-points may change the gradient by up to a quarter, or by 0.04 × 10²¹ V/m² where it is small."]}, "run_times": {"this_property": ["r²SCAN single point with electric field gradients, 2 runs (6 atoms): 9 s (3,969 k-points) and 13 s (8,019 k-points) on 4 vCPUs (Intel Xeon).", "r²SCAN single point (6 atoms, 1,792 k-points): 7 s on 4 vCPUs (Intel Xeon).", "Together these used 1.9 vCPU-minutes."]}}